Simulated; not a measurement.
{"formula": "Sr3Ga2Al", "space_group": "P2_1/c", "property": "orbital make-up of the electronic states", "method": {"name": "r²SCAN, with Löwdin's projections of the states", "program": "our DFT code", "known_error": "In our tests on 61 crystals, our DFT code and VASP agreed within 0.05 eV on a centre and 1 point on a share nine times in ten, but another choice of orbitals often changes a share by 10 to 60% of itself, and typically moves a centre by 0.1 eV, or by 0.3 for an early metal's d and 0.7 for a metal's p."}, "notes": ["Our DFT code projects the states on free atoms' orbitals, made orthogonal by Löwdin's method, and our own script averages over energy, so counts and shares are approximate.", "A shell's centre is the mean energy of the middle 80% of its filled states, over all its element's atoms, and its marks are the means around their 10% and 90% points. Its count includes its share of the bonds, so a formally empty shell has one too.", "Energies are from the Fermi level, and states are counted down to −17 eV. A shell may have gaps between its marks, so its centre is a mean and needn't be a level. Weight in a distant band can pull a mark far out, and the centre too.", "Densities of states are of both spins, and are converged to about 5%, except beside narrow peaks and in dips. Those at the Fermi level are averaged over about 0.1 eV, so beside a steep edge they take in its tail.", "The rest of the states lies in shells that aren't named, such as most elements' outer s, or in no orbital, as between the atoms. Most metals' empty p shells aren't projected on, so their neighbours' counts and shares take in part of that weight.", "The empty d shell of Sr is projected on for the shares, and not for the counts.", "The d shell of Sr is wide enough to take in part of the neighbours' states, so its weight at the Fermi level can be too high."], "values": {"filled_shells": {"Ga 4s": {"electrons_per_atom": 1.4, "centre_eV": -5.84, "lower_mark_eV": -7.9, "upper_mark_eV": -2.4}, "Ga 4p": {"electrons_per_atom": 2.9, "centre_eV": -1.71, "lower_mark_eV": -4.9, "upper_mark_eV": -0.5}, "Al 3p": {"electrons_per_atom": 2.6, "centre_eV": -2.11, "lower_mark_eV": -5.8, "upper_mark_eV": -0.6}}, "states_at_the_fermi_level_per_eV_per_atom": 0.5, "mean_states_per_eV_per_atom_in_ranges_from_the_fermi_level": {"−1.5 to 0 eV": 0.62, "−0.3 to 0 eV": 0.51, "0 to 0.3 eV": 0.42, "0 to 1.5 eV": 0.51}, "shares_at_the_fermi_level_percent": {"Sr 4d": 49, "Ga 4p": 25, "Al 3p": 13, "Ga 4s": 3, "the rest": 11}, "states_at_the_fermi_level_per_eV_per_atom_of_its_element": {"Sr 4d": 0.5, "Ga 4s": 0.038, "Ga 4p": 0.37, "Al 3p": 0.4}}, "structure": {"cell": {"a": 7.387, "b": 9.04, "c": 10.917, "beta": 91.4}, "sites": [["Sr", "4e", 0.1559, 0.235, 0.13], ["Sr", "4e", 0.3088, 0.5288, 0.3776], ["Sr", "4e", 0.3338, 0.5362, 0.8698], ["Ga", "4e", 0.0801, 0.6217, 0.6287], ["Ga", "4e", 0.3977, 0.7456, 0.1248], ["Al", "4e", 0.0841, 0.5964, 0.1105]], "relaxed_in": "r²SCAN", "starting_structure": "a calculated one from the Alexandria database"}, "ground_state": {"method": "r²SCAN", "program": "our DFT code", "energy_above_hull_meV_per_atom": 67, "magnetic_order": "none"}, "notes_on_the_results": {"notes": ["Within 1.5 eV of the Fermi level the density of states, per eV and atom and averaged over about 0.1 eV, is highest (0.96) at −0.95 eV. It stays above half of that from −1.93 to −0.58 eV, which reaches beyond those 1.5 eV. Within 1.5 eV of the Fermi level it is lowest (0.097) at +0.55 eV."]}, "run_times": {"this_property": ["Our DFT code, r²SCAN single point with density of states, 2 runs (24 atoms, 80 k-points, 432-point k-mesh for the density of states): 3.2 to 3.3 min each on 16 vCPUs (Intel Xeon).", "Of these, the runs added for the analysis of the shells (methods run: r²SCAN) used 51 vCPU-minutes.", "Of these, the runs added for the analysis of the Fermi level (methods run: r²SCAN) used 52 vCPU-minutes.", "A calculation may also rest on runs that weren't added for it."]}}